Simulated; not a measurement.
{"what": "The passage of one Zn atom through graphene with a four-atom hole (one C and its three neighbours).", "series": ["Metals through graphene with a four-atom hole (one C and its three neighbours) (the metal changes)", "Zn through openings in graphene (the opening changes)"], "method": "Plane-wave PAW DFT in our DFT code, with a smooth cutoff about 390 eV, Gaussian smearing of 0.05 eV, a dipole correction and a search for lower electronic states at each minimum and top. Structures, and every value that names no other method, are from r²SCAN+rVV10 on a shifted 2×2 k-mesh, at its own lattice constant. The values of HSE06+rVV10, rev-vdW-DF2, RPBE are single points at those structures, and not their own minima or saddles. HSE06's rVV10 has our DFT code's own fitted damping. RPBE has no dispersion. Each value under energies includes the change that r²SCAN+rVV10 gave on a shifted 4×4 k-mesh. The periodic cell is neutral, with one guest, and the sheet free-standing, with no substrate, metal film or field. Energies are static, with no zero-point or thermal terms, and with collinear spin and no spin–orbit coupling.", "search": "The learned potential PET-MAD-S 1.6 proposed the structures: it dropped the atom on up to ten spots of each face (or of one, where they're alike) and put it at 16 random places in the sheet, all within 3.0 Å of the defect's middle, and relaxed 4 ways through, of which 2 had their minima relaxed in DFT. The minima and tops given here were then relaxed in r²SCAN+rVV10, with every atom free and the cell fixed, the tops by a climbing elastic band. The atom was also dropped into the widest channel in r²SCAN+rVV10 itself. The path is the lowest over all those hops, which may be joined through copies by symmetry. Hops that looked far lower than the highest weren't climbed. No path was tried on which the atom stays behind in place of one of the sheet's, so a lower route may exist.", "lab_check": "The barriers are unchecked, as we found no measured one for a metal's passage through a known opening. Against related measurements, mostly on supported sheets or bulk crystals, r²SCAN+rVV10 missed two of our marks. Taking a top under the free atom's energy plus 0.3 eV as passable, it gave 4 of 5 reported outcomes (3 of them inferred with DFT's help), but not the only one that was blocked, Au at bilayer silica. For K on graphene it gave a binding 46% (0.46 eV) stronger, and a height just over 7% lower, than those on graphite, against marks of 25% and 7%. It met our marks on 6 bond lengths in graphene's holes (1.2% off on average; 4 are EXAFS fits of N-doped carbon powders) and on adatoms' sites and magnetism (5 of 6 right, but not Co's site).", "known_errors": "The search can miss a lower path or minimum. A second one, with other random starts and twice the effort, moved 5 of 58 random cases' barriers by over 0.1 eV: one down by 0.4 eV (53%), and four up by 8 to 14%. Another learned potential led DFT to a barrier over 0.1 eV lower in 2 of 27 (by 4 to 5%), and to such a deeper minimum in 1 of 28 (by 7% of its binding). Cells about twice as large moved 10 barriers by 0.05 eV on average (1.5% of their mean, but 45% of the smallest), and their binding energies by up to 7%, though the cases that depend most on the k-mesh weren't among them. In 4 cases VASP, on the same structures, differed by up to 0.02 eV in the barrier (at most 8%) and up to 0.13 eV in the binding energy (29% of that one).", "definitions": "A minimum counts if the guest has pulled none of the sheet's atoms from its place and lies within 3.8 Å of the defect's axis, or else only where no other was found. A landing is the lowest such one that an atom dropped from that side relaxed into, which can lie within the sheet, or at which the proposed paths stopped at over 0.5 Å from the middle on that side, if the way from there has the same top. A barrier is the path's top over that landing, so it leaves out the energy to get away again afterwards. The binding energy is the free atom's and the empty sheet's, less that of the deepest minimum that counts, which needn't lie on the path. A height is over the sheet's middle plane, as that lies about the atom. The solid metal is hcp Zn.", "doubts": ["Some of these results are doubtful; see the notes after them."], "empty_sheet": {"cell": "C68", "unstrained_lattice_constant_A": 2.455, "faces_are_alike": true, "widest_straight_channel_radius_to_the_nuclei_A": 2.25, "buckling_A": 0.0, "cell_moment_muB": {"r²SCAN+rVV10": 1.0, "HSE06+rVV10": 1.0, "rev-vdW-DF2": 0.0, "RPBE": 0.0}, "about_the_moments": "On the finer k-mesh r²SCAN+rVV10 gives the cell 1.23 μB, so these moments, and the splitting of any levels, come partly from the coarser one.", "work_function_of_the_upper_face_eV": 4.83, "about": "This is the lowest form that was found from starts near the plain cut. One whose atoms have hopped to other sites could be lower.", "largest_move_as_the_opening_relaxed_A": 0.43}, "free_atom_moment_muB": {"r²SCAN+rVV10": 0.0, "HSE06+rVV10": 0.0, "rev-vdW-DF2": 0.0, "RPBE": 0.0}, "energies": {"barrier_from_above_eV": {"r²SCAN+rVV10": 0.74, "HSE06+rVV10": 0.84, "rev-vdW-DF2": 1.34, "RPBE": 1.71}, "binding_energy_eV": {"r²SCAN+rVV10": 0.16, "HSE06+rVV10": 0.16, "rev-vdW-DF2": 0.13, "RPBE": -0.12}, "top_over_the_free_atom_eV": {"r²SCAN+rVV10": 0.57, "HSE06+rVV10": 0.68, "rev-vdW-DF2": 1.21, "RPBE": 1.83}, "deepest_minimum_over_the_solid_metal_eV": {"r²SCAN+rVV10": 1.52}, "top_over_the_solid_metal_eV": {"r²SCAN+rVV10": 2.26}, "deepest_minimum_over_an_adatom_on_the_perfect_sheet_eV": {"r²SCAN+rVV10": -0.02, "HSE06+rVV10": -0.01, "rev-vdW-DF2": 0.0, "RPBE": 0.02}, "top_over_an_adatom_on_the_perfect_sheet_eV": {"r²SCAN+rVV10": 0.72, "HSE06+rVV10": 0.83, "rev-vdW-DF2": 1.34, "RPBE": 1.73}}, "agreement": {"barrier_from_above": "The 4 functionals span 0.97 eV (131% of r²SCAN+rVV10's value), and agree on the sign.", "binding_energy": "The 4 functionals span 0.28 eV (175% of r²SCAN+rVV10's value), and differ in sign.", "top_over_the_free_atom": "The 4 functionals span 1.26 eV (221% of r²SCAN+rVV10's value), and agree on the sign."}, "rates": {"about": "log₁₀ of the passages a second of an atom at the upper landing, by Arrhenius's law with an assumed, and not calculated, attempt frequency of 10¹³ per second. It leaves out getting away on the far side, and the atom's leaving by easier ways.", "at_100_C": {"r²SCAN+rVV10": 3.0, "HSE06+rVV10": 1.7, "rev-vdW-DF2": -5.1, "RPBE": -10.1, "spread_in_decades": 13.1}, "at_400_C": {"r²SCAN+rVV10": 7.5, "HSE06+rVV10": 6.7, "rev-vdW-DF2": 3.0, "RPBE": 0.2, "spread_in_decades": 7.3}}, "landing_from_above": {"height_A": 2.89, "nearest_neighbours_A": {"C": [3.64, 3.65, 3.67, 3.67, 3.68, 3.69, 3.75, 3.76, 3.79]}, "guest_hirshfeld_moment_muB": 0.01, "guest_bader_charge_e": 0.03, "largest_move_of_a_sheet_atom_A": 0.01, "cell_moment_muB": {"r²SCAN+rVV10": 0.99, "HSE06+rVV10": 1.0, "rev-vdW-DF2": 0.0, "RPBE": 0.0}, "work_function_of_the_upper_face_eV": 4.93}, "top_of_the_path": {"height_A": 1.24, "nearest_neighbours_A": {"C": [1.89, 1.91]}, "guest_hirshfeld_moment_muB": 0.26, "guest_bader_charge_e": 0.78, "sheet_bonds_opened": ["C–C from 1.74 to 2.69 Å"], "largest_move_of_a_sheet_atom_A": 0.71, "cell_moment_muB": {"r²SCAN+rVV10": 1.0, "HSE06+rVV10": 1.0, "rev-vdW-DF2": 0.99, "RPBE": 1.0}, "about_the_moments": "On the finer k-mesh r²SCAN+rVV10 gives the cell 1.5 μB, so these moments, and the splitting of any levels, come partly from the coarser one.", "work_function_of_the_upper_face_eV": 4.49, "energy_of_bending_the_sheet_alone_eV": 2.01}, "path": {"about": "From above to below, in r²SCAN+rVV10, without the finer mesh. Energies count from the landing from above, and the images' include the smearing's entropy.", "steps": [{"minimum_eV": 0.0, "height_A": 2.89, "nearest_neighbours_A": {"C": [3.64, 3.65, 3.67, 3.67, 3.68, 3.69, 3.75, 3.76, 3.79]}}, {"hop": "climbed", "top_eV": 0.73, "images_height_A": [2.89, 3.0, 2.32, 1.75, 1.24, 1.0, 0.72, 0.29, -0.12], "images_eV": [0.0, 0.01, 0.07, 0.41, 0.73, 0.66, 0.64, 0.54, 0.49], "images_cell_moment_muB": [1.0, 1.0, 1.0, 1.0, 1.0, 1.0, 1.0, 0.0, 0.0]}, {"minimum_eV": 0.49, "height_A": -0.12, "nearest_neighbours_A": {"C": [1.92, 1.92]}}, {"hop": "climbed", "top_eV": 0.73, "images_height_A": [-0.12, -0.63, -1.24, -1.64, -2.5, -3.05, -2.89], "images_eV": [0.49, 0.61, 0.73, 0.62, 0.06, 0.02, 0.0], "images_cell_moment_muB": [0.0, 0.0, 1.0, 0.0, 1.0, 1.0, 1.0]}, {"minimum_eV": 0.0, "height_A": -2.89, "nearest_neighbours_A": {"C": [3.64, 3.65, 3.67, 3.67, 3.68, 3.69, 3.75, 3.76, 3.79]}}], "crosses_this_far_from_the_axis_A": 0.7}, "structures": {"about": "Cartesian positions in Å, from r²SCAN+rVV10, of the guest and of 24 of the sheet's atoms about its way.", "cell": [[14.728, 0.0, 0.0], [-7.364, 12.755, 0.0], [0.0, 0.0, 14.0]], "empty": ["C -0.87 2.08 0.00", "C -2.41 4.20 0.00", "C -1.16 3.49 0.00", "C 1.37 -1.79 0.00", "C 2.44 -2.75 0.00", "C 2.23 -0.29 0.00", "C 3.61 -0.74 0.00", "C 0.87 2.08 0.00", "C 2.08 1.20 0.00", "C 0.00 4.28 0.00", "C 1.16 3.49 0.00", "C 3.71 -2.14 0.00", "C 3.50 2.02 0.00", "C 2.41 4.20 0.00", "C -3.61 -0.74 0.00", "C -3.71 -2.14 0.00", "C -2.44 -2.76 0.00", "C -2.24 -0.28 0.00", "C -3.50 2.02 0.00", "C -2.09 1.21 0.00", "C -3.61 3.47 0.00", "C 0.00 -4.04 0.00", "C -1.37 -1.79 0.00", "C 0.00 -2.41 0.00"], "landing_from_above": ["Zn -0.01 0.04 2.89", "C -0.87 2.08 0.00", "C -2.41 4.20 0.00", "C -1.16 3.49 0.00", "C 1.37 -1.79 0.00", "C 2.44 -2.75 0.00", "C 2.23 -0.29 0.00", "C 3.61 -0.74 0.01", "C 0.87 2.08 0.00", "C 2.09 1.21 0.00", "C 0.00 4.28 0.00", "C 1.16 3.50 0.00", "C 3.71 -2.14 0.01", "C 3.50 2.02 0.00", "C 2.41 4.20 0.00", "C -3.61 -0.74 0.00", "C -3.71 -2.14 0.00", "C -2.44 -2.76 0.00", "C -2.24 -0.28 0.00", "C -3.50 2.02 0.00", "C -2.09 1.21 -0.01", "C -3.61 3.47 0.00", "C 0.00 -4.04 -0.01", "C -1.37 -1.79 0.00", "C 0.00 -2.41 -0.01"], "top_of_the_path": ["Zn -0.03 1.17 1.41", "C -1.31 2.05 0.29", "C -2.46 4.21 0.08", "C -1.25 3.46 0.24", "C 1.39 -1.77 0.03", "C 2.46 -2.74 -0.01", "C 2.39 -0.24 0.00", "C 3.69 -0.76 -0.10", "C 1.37 2.07 0.51", "C 2.42 1.24 0.10", "C 0.01 4.18 0.29", "C 1.26 3.48 0.33", "C 3.74 -2.16 -0.07", "C 3.66 2.04 -0.04", "C 2.47 4.22 0.15", "C -3.69 -0.76 -0.09", "C -3.75 -2.16 -0.05", "C -2.47 -2.74 0.01", "C -2.40 -0.24 -0.02", "C -3.67 2.04 -0.09", "C -2.42 1.25 0.03", "C -3.68 3.49 -0.03", "C 0.00 -4.01 0.01", "C -1.39 -1.77 0.02", "C 0.00 -2.37 0.03"]}, "notes_on_the_results": {"doubts": ["Another proposed path gave no reliable top, and could be lower."]}, "run_times": ["relaxation with r²SCAN+rVV10 in our DFT code (2 atoms): 4 s on 8 vCPUs (AMD EPYC).", "starting structures, relaxed by the learned potential PET-MAD-S 1.6 (68 atoms): 57 s on 4 vCPUs (AMD EPYC).", "r²SCAN+rVV10 relaxations in our DFT code, with searches for lower electronic states, 24 runs (68 to 69 atoms): 73 to 386 s each on 16 vCPUs (AMD EPYC, Intel Xeon).", "a search for resting places and paths, by the learned potential PET-MAD-S 1.6 (69 atoms): 630 s on 8 vCPUs (AMD EPYC).", "r²SCAN+rVV10 climbing elastic band in our DFT code, with a search for lower electronic states at its top, 4 runs (69 atoms): 1,580 to 4,837 s each on 16 vCPUs (AMD EPYC).", "single points in our DFT code, with searches for lower electronic states, by r²SCAN+rVV10, rev-vdW-DF2, RPBE, 4 runs (1 to 69 atoms): 28 to 336 s each on 16 vCPUs (AMD EPYC).", "HSE06+rVV10 single point in our DFT code, started from r²SCAN+rVV10's, with searches for lower electronic states, 4 runs (1 to 69 atoms): 15 to 44 s each on one H200.", "single points in our DFT code, with searches for lower electronic states, by r²SCAN+rVV10 (68 atoms): 589 s on 16 vCPUs (Intel Xeon).", "r²SCAN+rVV10 relaxation of the solid metal in our DFT code (2 atoms): 16 s on 8 vCPUs (AMD EPYC)."]}